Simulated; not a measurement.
{"formula": "Y4Ga2O9", "space_group": "P2_1/c", "property": "point defect", "of": {"defect": "interstitial H"}, "method": {"name": "DD-RSH-CAM supercell at one k-point, with the atoms held where r²SCAN left them after a search in PBEsol, and corrected for its size", "program": "VASP 6.6.1, with our DFT code for the band gap and the permittivities, and pydefect 0.10.1 for the correction", "known_error": "Hydrogen's levels were 0.13 eV from measured ones on average in eight semiconductors, though in wide gaps it came out deep where a shallow state is also seen."}, "notes": ["Charges from +1 to −1 were calculated, in a supercell of 120 atoms whose images lie 11.4 Å apart. There, at one mean-value k-point, away from Γ, VASP relaxed eleven defect structures with PBEsol, and then, with r²SCAN, the best at each charge that the defect held. A relaxation stops, often at its first step in the second functional, once it is predicted to gain under 4 meV more in the first or 8 meV in the second, and that gain is counted. One that runs out of steps may have up to 50 meV left. The size correction (after Kumagai and Oba) uses a static permittivity of 12.8 to 14.7 by axis.", "Only its likeliest places were calculated, so a lower one may have been missed. Only the nearest neighbours are listed, so longer bonds may be left out.", "In our tests on nine oxides of Zn, Cd or main-group metals, DD-RSH-CAM's gap was always wider than the measured one, by 0.7 eV on average. So this gap may be too wide, and levels may lie nearer one edge or both than is given.", "The remaining notes are on the crystal's structure and ground state.", "The gap in r²SCAN is typically 20 to 30% too narrow, by our tests."], "structure": {"cell": {"a": 7.359, "b": 10.535, "c": 11.307, "beta": 107.87}, "sites": [["Y", "4e", 0.0841, 0.115, 0.4095], ["Y", "4e", 0.236, 0.6183, 0.7201], ["Y", "4e", 0.2741, 0.1001, 0.7995], ["Y", "4e", 0.4079, 0.6309, 0.058], ["Ga", "4e", 0.0851, 0.6729, 0.3914], ["Ga", "4e", 0.4463, 0.1678, 0.1209], ["O", "4e", 0.0251, 0.5149, 0.3266], ["O", "4e", 0.0351, 0.2345, 0.7478], ["O", "4e", 0.1179, 0.7393, 0.5455], ["O", "4e", 0.1882, 0.0058, 0.6052], ["O", "4e", 0.3136, 0.2356, 0.9719], ["O", "4e", 0.3213, 0.7315, 0.387], ["O", "4e", 0.3342, 0.0009, 0.3915], ["O", "4e", 0.4333, -0.0018, 0.141], ["O", "4e", 0.4783, 0.2467, 0.7688]], "relaxed_in": "r²SCAN", "starting_structure": "a calculated one from the Materials Project"}, "values": {"host_band_gap_eV": 6.89, "stable_charges": [1, -1], "transition_levels": [{"charges": "+1/-1", "above_valence_band_eV": 4.77, "below_conduction_band_eV": 2.12}]}, "ground_state": {"method": "r²SCAN", "program": "our DFT code", "energy_above_hull_meV_per_atom": 29, "magnetic_order": "none"}, "notes_on_the_results": {"notes": ["VASP then ran DD-RSH-CAM on three of the defect's structures and on the perfect cell, with the atoms held. Those are the states that were stable in r²SCAN or might become so, and the hybrid hasn't tested any other charge. The valence-band top is the perfect cell's highest level, moved by r²SCAN's step from its k-point to the true top, and the gap of 6.9 eV is DD-RSH-CAM's by our DFT code. DD-RSH-CAM's share of exact exchange falls from 100% at short range to 28% at long range, which is the inverse of the crystal's electronic permittivity, and is half way between at 0.3 Å.", "As the Fermi level rises through the gap, the defect's charge goes from +1 to −1. (+1/−1) lies 4.77 eV above the valence-band top and 2.12 eV below the conduction-band bottom. It takes more than one electron at once (negative U), and there the charge 0 lies 0.98 eV higher.", "Counting from the valence-band top, the study from r²SCAN's energies, in HSE06's gap of 5.3 eV, has (+1/−1) at 3.45 eV. That puts (+1/−1) 1.89 eV below HSE06's conduction-band bottom.", "At a charge of +1, it has 1 O at 1.09 Å, and one O atom has moved 1.4 Å towards it. At a charge of −1, it has 2 Ga at 1.69 to 1.75 Å."]}, "run_times": {"this_property": ["Our DFT code, r²SCAN DFPT permittivity and Born charges with their ground state (60 atoms, 12 k-points, further k-points of its own for the field's response): 83 s on 16 vCPUs (AMD EPYC).", "Our DFT code, RPA@r²SCAN dielectric matrix at one q-point with its ground state (60 atoms, 2 k-points, 3,480 empty bands, 100 eV screening cutoff): 14 min on 16 vCPUs (Intel Xeon).", "Our DFT code, DD-RSH-CAM single point (60 atoms, 6 k-points): 3.6 min on 32 vCPUs (Intel Xeon).", "Our DFT code, DD-RSH-CAM's screened stand-in single point with band energies (60 atoms, 6 k-points, bands at 1 k-point): 3.6 min on 32 vCPUs (Intel Xeon).", "Our DFT code, r²SCAN single point (60 atoms, 12 k-points): 13 s on 16 vCPUs (Intel Xeon).", "Our DFT code, HSE06 single point with band energies (60 atoms, 6 k-points, bands at 1 k-point): 2.7 min on 32 vCPUs (Intel Xeon).", "Our DFT code, r²SCAN single point with band energies (60 atoms, 24 k-points, bands at 4 k-points): 22 s on 16 vCPUs (Intel Xeon).", "Our DFT code, r²SCAN DFPT Γ-point phonons, permittivity and Born charges with their ground state (60 atoms, 12 k-points, further k-points of its own for the field's response): 8.4 min on 16 vCPUs (Intel Xeon).", "pydefect, finite-size charge corrections, 13 runs: 2 to 4 s each on 4 vCPUs (AMD EPYC), summing to 40 s.", "Its runs, timed or not, include those on the perfect crystal, and the semilocal search for the defect's structures."]}}